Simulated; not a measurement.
{"defect": "a vacancy of O", "place": "2.2 Å from the electrode's outer plane at interface 1", "stack": "amorphous HfO₂ between Ru(0001) electrodes", "series": ["A vacancy of O, in a stack of amorphous HfO₂ between Ru(0001) electrodes, by its depth", "A vacancy of O at the interface, for amorphous HfO₂ between electrodes, by the electrode"], "model": "The clean cell has 204 atoms and an area of 95 Å², with sides of 9.8 and 9.8 Å. It repeats the electrode and the oxide with no vacuum, so it's a shorted capacitor with two interfaces, whose outer planes of metal are 19.0 Å apart. The electrode is 5 atomic planes of hcp Ru(0001). It has r²SCAN's lattice. The oxide has its exact formula, with no further oxygen for the electrode. So thin a glass lies partly in layers along the electrodes. The learned potential PET-MAD melted the oxide and cooled it over 19 ps to its bulk's density, with springs that kept the electrode whole and the layers from mixing. r²SCAN took the lowest of 2 such stacks, tried 14 local disturbances on it (none of the last round lowered it by over 0.06 eV), and relaxed its atoms and period. It is one model, and a real interface has many structures. A barrier comes from a straight line through the oxide's inner potentials, extended towards the metal, though in a glass they can bend. ", "method": "Plane-wave PAW DFT, with waves that fade out about a cutoff of 510 eV and end at 561, a shifted 2×2×1 k-mesh and 0.2 eV of Gaussian smearing, extrapolated to none. The meta-GGA r²SCAN relaxed all the atoms. The screened hybrid HSE06, the meta-GGA LAK and the GGA PBEsol are single points on its structures. Each functional's last run had a search for lower electronic states, and a free spin unless a note says otherwise. A hybrid gives the oxide the widest gap of these, and is the least suited to the metal. The learned potential PET-MAD relaxed 11 starts at this site. r²SCAN relaxed 3 of the resulting forms. Before r²SCAN's lowest form was chosen, another learned potential relaxed 64 distortions of the best so far, and r²SCAN relaxed 1 of the new forms that it gave. The lattice is the clean stack's. Every formation energy includes r²SCAN's step to a 4×4×1 mesh, which is +0.01 eV. The oxide's band edges are its bulk's in the same functional, lined up by the potential at its inner atoms. A glass's lie in the tails of its bands. The cell is neutral, so any charge on the defect comes from the electrodes, whose Fermi level sets it. Every value is for this cell's 10.5 × 10¹³ defects per cm², with no correction to a lone defect. Inside the oxide that density favours smaller charges, lowers a positive defect's levels and raises a negative one's. No value has vibrations or temperature.", "known_errors": "Against 10 measured barriers for electrons, in stacks with stoichiometric interfaces, HSE06 was 1.34 eV off on average (42% of their size), mostly too low. That failed our check, as it did no better between like cases than predicting no change. Against 8 measured barriers for electrons, in stacks with oxidised interfaces, HSE06 was 0.80 eV off on average (25% of their size), mostly too low. That failed our check, as it did no better between like cases than predicting no change. A defect's shift of the barrier had the measured sign in 9 of 9 cases in HSE06, as a median over sites, though 7 of those medians were under 0.1 eV. No formation energy or size of a shift was checked. Where this model's barriers differ from a real gate's, a defect inside the oxide can take another charge there, and its energy differs by about its charge times that. In r²SCAN, doubling the cell's area (at one k-point) lowered the formation energies of charged defects inside the oxide by 0.07 to 0.21 eV in HfO₂ (four cases, averaging 3.5% of their mean size) and by 0.4 to 0.5 eV in SiO₂ (three, 23%). It moved two in amorphous Al₂O₃ by −0.1 and +0.7 eV, the second of which had rebuilt the small cell's glass, and two at an interface by up to 0.06 eV. A harder search, from other random starts, agreed within 0.02 eV in 22 of 23 sampled cases, and lowered one O vacancy in a glass by 1.4 eV (23%). Both used only PET-MAD. Further starts from another learned potential lowered 5 of 50 cases by over 0.1 eV, by a median of 0.4 eV (19%) and up to 4.8, and the method says whether this case had those. No search annealed, so a lower form can still be missed, above all in a glass.", "notes": ["In r²SCAN the bonding also changed over 5 Å from the defect (Hf146–O152), which is particular to this model, and the bands' shifts include that dipole.", "With a free spin HSE06 makes a false magnet of this electrode (0.26 μB on its average atom), so its values here have no spin.", "In LAK the spins of far atoms differ from the clean stack's, which adds noise to that energy."], "conventions": "A formation energy exchanges atoms with O₂ molecules. Edges and peaks count from the Fermi level, and the near atoms' places from the defect, with z rising through the oxide from interface 1 to 2. The barrier runs from the Fermi level to the oxide's conduction edge. The bands' shift fades towards a far electrode because the two are shorted. The barrier's shift follows that of the bands back to the nearer interface, and a positive one raises the electrode's effective work function. A peak is one in the density of Kohn–Sham states on the oxide's atoms near the defect, between −5 and +2.8 eV, and isn't a charge transition level. An orbital of both spins that lay wholly on those atoms would count as two states. The energy of moving this site's O atom elsewhere is the vacancy's formation energy plus that of the O in its new place, in a separate cell with r²SCAN's structure, so the two don't interact. A negative scavenging energy means that the electrode's interior would take it. An O that is added at the interface often takes another's site and pushes that one along it or into the oxide, so its energy depends on this model's structure.", "the_site_in_the_clean_stack_in_r²SCAN": [{"atom": "O120", "bonds_angstrom": ["Hf 2.15", "Ru 2.17", "Hf 2.20", "Hf 2.20"], "bader_charge": -1.32}], "formation_energy_eV": {"HSE06": 3.78, "LAK": 3.82, "r²SCAN": 3.97, "PBEsol": 3.88}, "scavenging_energies_eV": {"between the electrode's inner atoms": {"HSE06": 4.85, "LAK": 4.91, "r²SCAN": 4.88, "PBEsol": 4.67}}, "moving_its_O_to_the_nearer_interface_eV": {"HSE06": 0.29, "LAK": 0.35, "r²SCAN": 0.32, "PBEsol": 0.26}, "electron_barrier_of_the_clean_interface_eV": {"HSE06": 2.34, "LAK": 1.93, "r²SCAN": 1.87, "PBEsol": 1.6}, "shift_of_that_barrier_eV": {"HSE06": -0.22, "LAK": -0.22, "r²SCAN": -0.2, "PBEsol": -0.18}, "agreement_of_the_functionals": {"formation_energy": "the same sign in all, with a spread of 0.19 eV, or 5% of its mean size", "shift_of_the_barrier": "the same sign in all, with a spread of 0.04 eV, or 20% of its mean size"}, "relaxed_structure": {"r²SCAN": {"bonds_angstrom": {"Hf182": {"O183": 2.09, "O125": 2.09, "O111": 2.12, "O165": 2.14, "O147": 2.15, "Ru71": 2.86, "Ru67": 3.27}, "Ru67": {"Ru54": 2.59, "Ru53": 2.6, "Ru50": 2.61, "Ru70": 2.66, "Ru71": 2.68, "Ru66": 2.69, "Ru64": 2.7, "Ru63": 2.7, "Ru68": 2.73, "Hf103": 3.15, "Hf182": 3.27}, "Hf103": {"O168": 2.01, "O111": 2.02, "O86": 2.03, "O191": 2.28, "Ru66": 2.73, "Ru67": 3.15}, "Hf167": {"O155": 2.03, "O165": 2.05, "O196": 2.06, "O114": 2.15, "O86": 2.45, "Ru64": 2.71}}, "distances_across_the_vacancy_angstrom": {"Ru67–Hf103": {"now": 3.15, "clean": 3.2}, "Hf182–Ru67": {"now": 3.27, "clean": 3.28}, "Hf182–Hf103": {"now": 3.82, "clean": 3.47}, "Ru67–Hf167": {"now": 3.89, "clean": 3.52}, "Hf103–Hf167": {"now": 3.8, "clean": 3.57}, "Hf182–Hf167": {"now": 3.78, "clean": 4.01}}, "new_bonds_between_host_atoms_angstrom": {"Hf77–O158": 2.24, "Hf108–O114": 2.32, "O165–Hf182": 2.14}, "broken_bonds_angstrom": {"Ru68–O114": 3.37, "Ru69–O122": 2.89, "Ru71–O183": 3.21, "Hf93–O158": 2.88, "Hf98–O111": 3.33, "Hf146–O152": 2.89, "Hf182–O200": 3.16}, "largest_move_of_a_host_atom_angstrom": {"within 5 Å": 1.18, "beyond": 0.26}, "near_atoms_angstrom": {"O111": [-0.72, 1.04, 0.9], "Hf182": [-1.76, -0.74, 0.41], "O165": [-0.05, -1.79, 1.16], "Hf103": [1.02, 1.88, 0.3], "Ru67": [-0.07, 0.29, -2.19], "O86": [2.52, 0.52, 0.22], "Hf167": [1.86, -1.83, 0.44], "O147": [-1.76, -0.66, 2.56], "Ru68": [-0.84, -2.32, -2.16], "O191": [1.05, 1.75, 2.58], "Ru64": [1.84, -1.62, -2.26], "O183": [-1.94, -2.72, -0.23], "Hf186": [-0.94, 1.26, 3.03], "Ru63": [2.57, 0.9, -2.1], "O196": [2.26, -1.19, 2.35], "Ru71": [-2.67, -0.35, -2.27], "Ru70": [-1.95, 2.17, -2.21], "Ru66": [0.7, 2.87, -2.22], "O125": [-3.76, -0.56, 1.01], "O114": [1.22, -3.84, 0.04], "O168": [1.76, 3.59, 1.05], "Ru54": [-1.18, -0.8, -4.26], "Ru50": [1.44, -0.13, -4.29], "Ru53": [-0.44, 1.8, -4.27], "O155": [3.38, -3.04, 1.03]}}}, "other_minima_without_the_electronic_search": {"r²SCAN": [{"eV_higher": 0.28}]}, "electrons": {"HSE06": {"oxide_edges_nearest_the_defect_in_the_clean_stack_eV": {"valence": -3.21, "conduction": 2.34}, "those_edges_as_the_layer_of_defects_shifts_them_eV": {"valence": -3.38, "conduction": 2.18}, "peaks_that_it_adds_in_that_gap": "none found", "bader_electrons_gained_by_the_electrode": 0.96, "bader_charges": {"Hf182": 2.58, "Ru67": -0.25, "Hf103": 2.46, "Hf167": 2.52}, "their_changes_from_the_clean_stack": {"Hf182": -0.04, "Ru67": -0.35, "Hf103": -0.08, "Hf167": -0.12}, "shift_of_the_oxide's_bands_eV_by_distance_from_that_interface": {"4 Å": -0.17, "7 Å": -0.16, "10 Å": -0.1, "13 Å": -0.09, "15 Å": -0.05}}, "LAK": {"oxide_edges_nearest_the_defect_in_the_clean_stack_eV": {"valence": -2.65, "conduction": 1.93}, "those_edges_as_the_layer_of_defects_shifts_them_eV": {"valence": -2.8, "conduction": 1.78}, "peaks_that_it_adds_in_that_gap": "none found", "bader_electrons_gained_by_the_electrode": 1.0, "bader_charges": {"Hf182": 2.57, "Ru67": -0.24, "Hf103": 2.46, "Hf167": 2.52}, "their_changes_from_the_clean_stack": {"Hf182": -0.05, "Ru67": -0.36, "Hf103": -0.08, "Hf167": -0.12}, "spin_on_the_near_atoms_muB": 0.38, "shift_of_the_oxide's_bands_eV_by_distance_from_that_interface": {"4 Å": -0.17, "7 Å": -0.15, "10 Å": -0.11, "13 Å": -0.08, "15 Å": -0.05}}, "r²SCAN": {"oxide_edges_nearest_the_defect_in_the_clean_stack_eV": {"valence": -2.57, "conduction": 1.87}, "those_edges_as_the_layer_of_defects_shifts_them_eV": {"valence": -2.72, "conduction": 1.73}, "peaks_that_it_adds_in_that_gap": "none found", "bader_electrons_gained_by_the_electrode": 0.95, "bader_charges": {"Hf182": 2.52, "Ru67": -0.24, "Hf103": 2.4, "Hf167": 2.46}, "their_changes_from_the_clean_stack": {"Hf182": -0.04, "Ru67": -0.35, "Hf103": -0.08, "Hf167": -0.13}, "spin_on_the_near_atoms_muB": 0.0, "shift_of_the_oxide's_bands_eV_by_distance_from_that_interface": {"4 Å": -0.14, "7 Å": -0.14, "10 Å": -0.1, "13 Å": -0.08, "15 Å": -0.04}}, "PBEsol": {"oxide_edges_nearest_the_defect_in_the_clean_stack_eV": {"valence": -2.29, "conduction": 1.6}, "those_edges_as_the_layer_of_defects_shifts_them_eV": {"valence": -2.42, "conduction": 1.47}, "peaks_that_it_adds_in_that_gap": "none found", "bader_electrons_gained_by_the_electrode": 0.88, "bader_charges": {"Hf182": 2.4, "Ru67": -0.23, "Hf103": 2.28, "Hf167": 2.35}, "their_changes_from_the_clean_stack": {"Hf182": -0.04, "Ru67": -0.33, "Hf103": -0.08, "Hf167": -0.13}, "spin_on_the_near_atoms_muB": 0.0, "shift_of_the_oxide's_bands_eV_by_distance_from_that_interface": {"4 Å": -0.15, "7 Å": -0.12, "10 Å": -0.09, "13 Å": -0.07, "15 Å": -0.04}}}, "run_times": ["search of the defect's forms with the learned potential PET-MAD, 3 runs (203 to 205 atoms): 242 to 290 s each on 16 vCPUs (AMD EPYC).", "relaxation with r²SCAN, 21 runs (203 to 205 atoms): 102 to 609 s each on 16 vCPUs (AMD EPYC).", "single point with r²SCAN, 8 runs (203 to 205 atoms): 448 to 1,947 s each on 16 vCPUs (AMD EPYC).", "relaxations with a learned potential, and not DFT, 3 runs (203 to 205 atoms): 6 to 16 s each on one shared H100.", "single point with HSE06, 4 runs (203 to 205 atoms): 65 to 1,235 s each on one H200.", "single point with LAK, 4 runs (203 to 205 atoms): 3,560 to 8,933 s each on 16 vCPUs (AMD EPYC).", "single point with PBEsol, 4 runs (203 to 205 atoms): 479 to 1,078 s each on 16 vCPUs (AMD EPYC, Intel Xeon).", "survey of an interstitial's places with the learned potential PET-MAD, 2 runs (205 atoms): 71 to 124 s each on 16 vCPUs (AMD EPYC).", "single point with HSE06 (205 atoms): 74 s on one H100."]}